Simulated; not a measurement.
{"formula": "LiHg2AlS4", "space_group": "I-4", "property": "spin–orbit splittings at the band edges", "method": {"name": "r²SCAN with spin–orbit coupling", "program": "dft", "known_error": "In our tests on 11 semiconductors with no atom heavier than tellurium, r²SCAN's split-off energies were typically 5% under the measured ones (in Carrier and Wei, arXiv:cond-mat/0403409), while its gaps are usually too narrow, and its spin splittings have had only one test against measurement (Sakano et al., arXiv:1205.3005)."}, "notes": ["The bands, and so the gap, were made self-consistent with spin–orbit coupling, with no atom moved.", "The remaining notes are on the crystal's structure and ground state.", "The gap in r²SCAN is typically 20 to 30% too narrow, by our tests."], "values": {"r²SCAN_gap_without_the_coupling_eV": 1.87, "r²SCAN_gap_with_the_coupling_eV": 1.85, "valence_top_at": "Γ", "conduction_bottom_at": "Γ", "valence_spin_splitting_meV": 0, "valence_spin_splitting_coefficient_α_eV_Å": 0.09, "conduction_spin_splitting_meV": 0, "conduction_spin_splitting_coefficient_α_eV_Å": "under 0.05"}, "structure": {"cell": {"a": 5.638, "c": 11.339}, "sites": [["Li", "2a", 0, 0, 0], ["Hg", "2b", 0, 0, 0.5], ["Hg", "2c", 0, 0.5, 0.25], ["Al", "2d", 0, 0.5, 0.75], ["S", "8g", 0.2145, 0.2619, 0.8701]], "relaxed_in": "r²SCAN", "starting_structure": "a calculated one from the Alexandria database"}, "ground_state": {"method": "r²SCAN", "program": "dft", "energy_above_hull_meV_per_atom": 20, "magnetic_order": "none"}, "notes_on_the_results": {"notes": ["Without the coupling, the valence edge at Γ has three levels within 38 meV. With it, the second pair of levels there lies 46 meV lower than the first, and the third 50 meV lower. The closest fit to one threefold level has a split-off energy of 24 meV. That doesn't count as a value, since the fit misses one of the levels by 5.4 meV.", "Without the coupling, the conduction edge isn't a threefold level that lies clear of the other bands, so it gets no split-off energy.", "Spins at the valence edge: the band's two branches lie within 1 meV of each other. Near Γ they part by 2αk, with a linear coefficient α of 0.09 eV Å across [0 0 1] and next to nothing along it. The spins turn the opposite way to k as k goes round the point, in Dresselhaus's pattern. Their component along any one axis makes up at most 50% of their squared length, with each direction of k weighted by its splitting squared. Rashba's pattern makes up 0% of the spins' squared length, with the same weights.", "Spins at the conduction edge: the band's two branches lie within 1 meV of each other. Near Γ they have no splitting that is linear in k, or one with a coefficient under 0.05 eV Å. The fit gives about 0.032, which is too small to be resolved here."]}, "run_times": {"this_property": ["r²SCAN+SOC single point with band energies (8 atoms, 4×4×4 k-mesh, with a search for the band edges over many further k-points): 26 s on 16 vCPUs (Intel Xeon)."]}}